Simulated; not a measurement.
{"formula": "SrScAs", "space_group": "P4/nmm", "property": "relaxed structure and formation energy", "method": {"name": "r²SCAN+rVV10", "program": "dft", "known_error": "On layered crystals in our tests, it missed measured formation enthalpies by 0.08 eV per atom and volumes by 1.9% on average. Its competing phases and elements may have used any of our builds. Put on one zero, their energies agreed within 0.13 meV per atom in nine of ten, but about one magnetic run in fifty ended in another state."}, "notes": ["DFT took every step of the relaxation. No distortion of lower symmetry was looked for, except any that an order of spins or orbitals brings, so the crystal may be unstable against one.", "The hull is built from a list of measured and predicted phases of these elements, in the same method. Most of those were relaxed by a learned potential and then loosely by DFT, which in a few left the potential's cell as it was.", "In our tests the cohesive energies of 22 transition metals missed by 0.4 eV per atom on average, and a compound carries its elements' errors in proportion.", "The states at the Fermi level are averaged over about 0.1 eV.", "Our list of phases has no other structure of this formula, so none was compared.", "r²SCAN+rVV10 can give a metal moments that are too large, or that the real one lacks, and can choose the wrong order."], "values": {"formation_energy_eV_per_atom": -1.054, "energy_above_hull_meV_per_atom": 86, "cohesive_energy_eV_per_atom": 4.13, "band_gap_eV": 0.0, "states_at_fermi_level_per_eV_per_atom": 0.56, "unenhanced_sommerfeld_coefficient_mJ_per_K2_per_mol_of_atoms": 1.32, "density_g_per_cm3": 3.92, "volume_Å3_per_atom": 29.32, "magnetic_order": "ferromagnetic", "kind_of_order_is_decided_in_this_method": true, "net_moment_μB_per_formula_unit": 0.93, "dimensions_of_bonding": 2, "is_polar": false, "nearest_neighbours_Å": {"Sc–As": 2.79, "Sr–As": 3.27}, "neighbours": {"Sr": "4 As at 3.27 Å [SrAs₄, all to one side, with angles of 81 and 134°]", "Sc": "4 As at 2.79 Å and 4 Sc at 3.01 Å [ScAs₄ tetrahedron, angles 100 to 115°]", "As": "4 Sc at 2.79 Å and 4 Sr at 3.27 Å"}, "shortest_distances_of_other_pairs_Å": {"Sr–Sc": 3.75}, "lowest_mixture_of_other_formulas": [{"formula": "Sr5As3", "space_group": "P6_3/mcm", "share_of_atoms": 0.533, "formation_energy_eV_per_atom": -1.293, "structure_is_from": "the Materials Project"}, {"formula": "Sc7As3", "space_group": "I4/mcm", "share_of_atoms": 0.444, "formation_energy_eV_per_atom": -1.014, "structure_is_from": "the Materials Project"}, {"formula": "Sc", "share_of_atoms": 0.022}], "energy_above_that_mixture_meV_per_atom": 86}, "structure": {"origin_choice": 2, "cell": {"a": 4.257, "c": 9.709}, "sites": [["Sr", "2c", 0.25, 0.25, 0.3183], ["Sc", "2a", 0.75, 0.25, 0], ["As", "2c", 0.25, 0.25, 0.8144]], "relaxed_in": "r²SCAN+rVV10", "before_relaxation": {"source": "a calculated one from the Alexandria database", "space_group": "P4/nmm", "origin_choice": 2, "cell": {"a": 4.315, "c": 9.461}, "sites": [["Sr", "2c", 0.25, 0.25, 0.3219], ["Sc", "2a", 0.75, 0.25, 0], ["As", "2c", 0.25, 0.25, 0.8139]]}}, "notes_on_the_results": {"notes": ["Through its 4 As, Sr shares edges with 4 Sr and 4 Sc, and corners with 4 Sr (Sr–As–Sr 134°) and 8 Sc. Through its 4 As, Sc shares edges with 4 Sr and 4 Sc, and corners with 8 Sr and 4 Sc (Sc–As–Sc 100°).", "The strongest bonds, judged by their lengths, form layers, and the shortest contact between those is Sr–Sr at 4.64 Å.", "The formation energy is relative to fcc Sr (ferromagnetic in r²SCAN+rVV10, unlike the real metal; the moments lower that metal by about 8 meV per Sr atom), hcp Sc (ferromagnetic in r²SCAN+rVV10, unlike the real metal; the moments lower that metal by about 40 meV per Sc atom) and grey As."]}, "run_times": {"relaxation_and_ground_state": ["The learned potential PET-MAD, first guess at the structure, which DFT may not use (6 atoms): 8 s on 4 vCPUs (AMD EPYC).", "r²SCAN+rVV10 single point, 11 runs (6 atoms): from 9 s (256 k-points, light settings) to 50 s (576 k-points, spin-polarised) on 4 vCPUs (Intel Xeon), summing to 3.9 min.", "r²SCAN+rVV10 single point, 17 runs (spin-polarised): from 6 s (12 atoms, 196 k-points, light settings) to 40 s (24 atoms, 144 k-points) on 16 vCPUs, summing to 5.3 min.", "r²SCAN+rVV10 relaxation, 13 runs (spin-polarised): from 13 s (6 atoms, 216 k-points, 5 steps) to 66 s (24 atoms, 128 k-points, 3 steps) on 16 vCPUs, summing to 7.3 min.", "r²SCAN+rVV10 relaxation (6 atoms, 100 k-points, spin-polarised, 4 steps): 35 s on 4 vCPUs (Intel Xeon).", "r²SCAN+rVV10 single point, 2 runs (6 atoms, spin-polarised, light settings): 65 s (294 k-points) and 2.6 min (256 k-points) on 4 vCPUs (Intel Xeon).", "r²SCAN+rVV10 single point with band energies (6 atoms, 512 k-points, bands at 126 k-points, spin-polarised): 29 s on 16 vCPUs (Intel Xeon).", "Together these used 4.1 vCPU-hours."]}}